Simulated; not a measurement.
{"formula": "K2CuVCl6", "space_group": "C2", "property": "Bader charges", "method": {"name": "r²SCAN+U+rVV10 (U = 1 eV on V), with Bader's analysis of the density", "program": "our DFT code", "known_error": "In our tests on over 100 crystals, our DFT code's and VASP's mean charges of an element differed by 0.01 e in the median, and by about 0.3 e at most, in perchlorates, where our DFT code's match a calculation with all the electrons."}, "notes": ["A Bader charge is not an oxidation state: in a salt it's usually smaller, and in an alloy it also counts how the atoms share the space.", "Our own script averages the atoms' charges, and gives any maximum of the density on a bond between two like atoms of a non-metal or metalloid to those atoms.", "The remaining notes are on the crystal's structure and ground state.", "r²SCAN binds monovalent Cu in halides too weakly against divalent Cu and the metal, by 0.3 to 0.5 eV for each Cu atom in our tests against measurement. So it makes the real CuCl, CuBr and CuI unstable, and halides with less Cu too stable.", "In our tests on five chlorides and bromides, the gap in r²SCAN with a U was up to 1.5 eV too narrow.", "r²SCAN+U+rVV10 can choose the wrong magnetic order, or give one to a crystal that really has none."], "caution": "The crystal's structure or ground state is in some doubt; see the notes after the results.", "values": {"mean_charges_e": {"K": 0.88, "Cu": 0.75, "V": 1.73, "Cl": -0.71}, "mean_basin_volumes_Å3": {"K": 20.9, "Cu": 12.9, "V": 9.5, "Cl": 28.1}}, "structure": {"cell": {"a": 11.395, "b": 7.133, "c": 7.314, "beta": 128.49}, "sites": [["K", "4c", 0.2486, 0, 0.7585], ["Cu", "2a", 0, 0.0753, 0], ["V", "2b", 0, 0.4983, 0.5], ["Cl", "4c", 0.0366, 0.7263, 0.3097], ["Cl", "4c", 0.039, 0.2517, 0.3044], ["Cl", "4c", 0.2386, 0.9701, 0.1753]], "relaxed_in": "r²SCAN+U+rVV10 (U = 1 eV on V)", "starting_structure": "a calculated one from the Alexandria database"}, "ground_state": {"method": "r²SCAN+U+rVV10", "program": "our DFT code", "energy_above_hull_meV_per_atom": 21, "magnetic_order": "ferromagnetic", "kind_of_order_is_decided_in_this_method": false}, "notes_on_the_results": {"notes": ["The remaining notes are on the crystal's structure and ground state.", "The magnetic order is undecided, since the lowest states are too close to rank with confidence.", "The gap depends on the order: in r²SCAN+U+rVV10 and on the same k-points, another state, with opposed spins and no net moment, has a gap that is 0.08 eV wider."]}, "run_times": {"this_property": ["Our DFT code, r²SCAN+U+rVV10 single point with Bader charges (10 atoms, 192 k-points, spin-polarised): 29 s on 16 vCPUs (Intel Xeon)."]}}